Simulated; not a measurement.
{"formula": "SrGe2O5", "space_group": "Cmce", "property": "large polarons", "method": {"name": "r²SCAN, by Fröhlich's model and Feynman's solution of it, from the band masses, the Born charges and the vibrations at Γ", "program": "dft", "known_error": "In our tests on six simple semiconductors and halides, the electrons' coupling lay within 20% of the value that follows from measurements in five (listed by Devreese, arXiv:cond-mat/0004497) and was half of it in CuCl (whose measured phonon we took from memory), and holes, edges of d or f bands and compounds of Pb, Bi or Po weren't tested."}, "notes": ["Masses are in electron masses, at the polar phonons' energy from each band edge, and α is the Fröhlich coupling. The model leaves out short-range forces, which can trap a carrier whatever its α.", "The remaining notes are on the crystal's structure and ground state.", "The gap in r²SCAN is typically 20 to 30% too narrow, by our tests."], "values": {"electron_frohlich_coupling": 1.99, "electron_polaron_binding_meV": 112, "electron_polaron_mass_m_e": 0.47, "hole_frohlich_coupling": 6.04, "hole_polaron_binding_meV": null, "hole_polaron_mass_m_e": null, "mean_longitudinal_polar_phonon_meV": 55}, "structure": {"cell": {"a": 5.463, "b": 9.726, "c": 13.768}, "sites": [["Sr", "8f", 0, 0.162, 0.0833], ["Ge", "8f", 0, 0.0052, 0.6365], ["Ge", "8f", 0, 0.1735, 0.8214], ["O", "8e", 0.25, 0.2501, 0.25], ["O", "8f", 0, 0.0046, 0.7623], ["O", "8f", 0, 0.1672, 0.4059], ["O", "16g", 0.2419, 0.0935, 0.9126]], "relaxed_in": "r²SCAN", "starting_structure": "a calculated one from the Open Quantum Materials Database"}, "ground_state": {"method": "r²SCAN", "program": "dft", "energy_above_hull_meV_per_atom": 19, "magnetic_order": "none"}, "notes_on_the_results": {"notes": ["ε∞ is 3.62 and ε₀ is 15.8, and 1/ε∞ − 1/ε₀, as a mean over directions, is 0.212. The longitudinal polar modes that screen most lie between 20 and 101 meV. One mean stands for them only roughly.", "Electrons, at Γ: the conductivity mass is 0.32, and α uses ⟨√m⟩² = 0.32. Summed over the polar modes, α is 1.99, and with a mean phonon of 55 meV the length √(ħ/2mω) is 14.8 Å. The polaron is bound by 112 meV, and its mass is 0.47.", "Holes, at Γ: the conductivity mass is 2.2, and α uses ⟨√m⟩² = 2.9. Summed over the polar modes, α is 6.04, and with a mean phonon of 54 meV the length √(ħ/2mω) is 5.0 Å. The polaron is bound by 363 meV, and its mass is 29. With the band's anisotropy, the coupling adds to the polaron's mass, to first order, as α = 8.70 would in a round band. By direction and band, the masses run from about 0.75 to 9.9 or more, so one mass stands for them only roughly. The polaron's binding and mass count as no value, since so strongly coupled a carrier may well trap itself and hop, which a large polaron's model doesn't describe.", "Each band within 0.12 eV of an edge is calculated out to 0.4 Å⁻¹ from it, and interpolated smoothly between the calculated directions. The conductivity mass is from the carriers' mean squared speed in those bands, by Boltzmann's weights. Their kT is set to two fifths of the phonons' energy, so that a parabolic band's current would be carried at that energy.", "For the coupling and the range of masses, a band is taken as a parabola in each direction, which understates α and the polaron's mass where it flattens further out. Where it doesn't reach the phonons' energy, the parabola is fitted where it comes nearest to that, and is rough. In the coupling, a split-off band counts by its Boltzmann factor at 300 K, or is left out if it's over 0.04 eV away and flat in some direction. A polaron's mass is the conductivity mass times the factor that Feynman's whole solution gives for the ellipsoid that best fits its band.", "The remaining notes are on the crystal's structure and ground state.", "Another structure of this formula, one built by analogy in space group P-1, lies 9 meV per atom below the crystal."]}, "run_times": {"this_property": ["r²SCAN DFPT Γ-point phonons, permittivity and Born charges with their ground state (32 atoms, 50 k-points, further k-points of its own for the field's response): 2.7 min on 16 vCPUs (AMD EPYC).", "r²SCAN single point with band energies (32 atoms, 30 k-points, bands at 56 k-points): 35 s on 16 vCPUs (Intel Xeon).", "Together these used 53 vCPU-minutes."]}}